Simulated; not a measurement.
{"formula": "C26H28CoN6O8", "space_group": "P-1", "property": "orbital make-up of the electronic states", "method": {"name": "r²SCAN+rVV10, with Löwdin's projections of the states", "program": "our DFT code", "known_error": "In our tests on 61 crystals, our DFT code and VASP agreed within 0.05 eV on a centre and 1 point on a share nine times in ten, but another choice of orbitals often changes a share by 10 to 60% of itself, and typically moves a centre by 0.1 eV, or by 0.3 for an early metal's d and 0.7 for a metal's p."}, "notes": ["Our DFT code projects the states on free atoms' orbitals, made orthogonal by Löwdin's method, and our own script averages over energy, so counts and shares are approximate.", "A shell's centre is the mean energy of the middle 80% of its filled states, over all its element's atoms, and its marks are the means around their 10% and 90% points. Its count includes its share of the bonds, so a formally empty shell has one too.", "Energies are from the valence-band top, and states are counted down to −12 eV. A shell may have gaps between its marks, so its centre is a mean and needn't be a level. Weight in a distant band can pull a mark far out, and the centre too.", "The shares of the highest filled and the lowest empty state are means over any states that are degenerate with them. Those within 0.3 eV can differ, since a flatter band nearby can outweigh that state.", "The rest of the states lies in shells that aren't named, such as most elements' outer s, or in no orbital, as between the atoms. Most metals' empty p shells aren't projected on, so their neighbours' counts and shares take in part of that weight.", "The remaining notes are on the crystal's structure and ground state.", "Without a U, the gap in r²SCAN+rVV10 of a compound with moments on an open d shell can be several times too narrow.", "r²SCAN+rVV10 can choose the wrong magnetic order, or give one to a crystal that really has none."], "caution": "Some of these results are doubtful; see the notes after them.", "structure": {"cell": {"a": 7.019, "b": 7.554, "c": 12.977, "alpha": 83.83, "beta": 76.97, "gamma": 73.21}, "sites": [["N", "2i", 0.0799, 0.7226, 0.6117], ["N", "2i", 0.1136, 0.7168, 0.9611], ["N", "2i", 0.3818, 0.2791, 0.0795], ["H", "2i", 0.0906, 0.7826, 0.8046], ["H", "2i", 0.1292, 0.4026, 0.3208], ["H", "2i", 0.1073, 0.2899, 0.575], ["H", "2i", 0.1505, 0.6256, 0.1129], ["H", "2i", 0.1771, 0.5895, 0.2839], ["H", "2i", 0.1906, 0.919, 0.1457], ["H", "2i", 0.1835, 0.9514, 0.3726], ["H", "2i", 0.2755, 0.0865, 0.083], ["H", "2i", 0.3125, 0.4786, 0.7406], ["H", "2i", 0.3638, 0.3338, 0.1508], ["H", "2i", 0.3897, 0.3482, 0.4345], ["H", "2i", 0.4562, 0.2379, 0.8714], ["H", "2i", 0.4692, 1.0091, 0.234], ["H", "2i", 0.526, 0.2002, 0.0533], ["Co", "1a", 0, 0, 0], ["C", "2i", 0.1305, 0.1206, 0.7691], ["C", "2i", 0.1556, 0.6756, 0.859], ["C", "2i", 0.1876, 0.5872, 0.0313], ["C", "2i", 0.2161, 0.7561, 0.5523], ["C", "2i", 0.2627, 0.2381, 0.5859], ["C", "2i", 0.2788, 0.5053, 0.824], ["C", "2i", 0.302, 0.1411, 0.6802], ["C", "2i", 0.3116, 0.4115, 0.003], ["C", "2i", 0.3383, 0.8997, 0.3838], ["C", "2i", 0.3591, 0.3721, 0.8961], ["C", "2i", 0.3804, 0.7957, 0.4761], ["C", "2i", 0.4202, 0.2713, 0.5074], ["C", "2i", 0.5023, 0.0694, 0.6935], ["O", "2i", 0.0471, 0.8363, 0.2494], ["O", "2i", 0.1754, 0.0636, 0.8578], ["O", "2i", 0.2407, 0.4571, 0.2915], ["O", "2i", 0.2431, 0.97, 0.0745]], "relaxed_in": "r²SCAN+rVV10", "starting_structure": "a measured one from the Crystallography Open Database"}, "values": {"filled_shells": {"N 2p": {"electrons_per_atom": 3.7, "centre_eV": -5.45, "lower_mark_eV": -9.3, "upper_mark_eV": -2.2}, "H 1s": {"electrons_per_atom": 0.6, "centre_eV": -7.3, "lower_mark_eV": -10.4, "upper_mark_eV": -4.4}, "Co 3d": {"electrons_per_atom": 7.2, "centre_eV": -1.78, "lower_mark_eV": -5.0, "upper_mark_eV": -0.1}, "C 2p": {"electrons_per_atom": 2.6, "centre_eV": -5.88, "lower_mark_eV": -10.1, "upper_mark_eV": -2.3}, "O 2p": {"electrons_per_atom": 4.9, "centre_eV": -4.87, "lower_mark_eV": -8.8, "upper_mark_eV": -2.3}}, "shares_within_0.3_eV_of_the_valence_band_top_percent": {"Co 3d": 90, "C 2p": 4, "O 2p": 4, "N 2p": 1, "the rest": 1}, "shares_within_0.3_eV_of_the_conduction_band_bottom_percent": {"C 2p": 57, "Co 3d": 22, "N 2p": 11, "O 2p": 7, "the rest": 3}, "shares_of_the_highest_filled_state_percent": {"Co 3d": 86, "O 2p": 6, "C 2p": 6, "N 2p": 1, "the rest": 1}, "shares_of_the_lowest_empty_state_percent": {"C 2p": 43, "Co 3d": 40, "N 2p": 8, "O 2p": 6, "the rest": 3}, "other_spins_edge_below_the_valence_band_top_eV": 0.32, "other_spins_edge_above_the_conduction_band_bottom_eV": 0.06, "top_and_bottom_have_opposite_spins": false}, "ground_state": {"method": "r²SCAN+rVV10", "program": "our DFT code", "energy_above_hull_meV_per_atom": 176, "magnetic_order": "ferromagnetic", "kind_of_order_is_decided_in_this_method": false}, "notes_on_the_results": {"notes": ["What a shell has below the lowest energy that is counted, as in the 2s bands of N, O and F, is left out, so its count can be short. That limit may run through a band here, so the marks and centres of H 1s and C 2p may depend on it.", "The remaining notes are on the crystal's structure and ground state.", "Its volume ends 6% smaller than in the measured structure from which it began. The calculation leaves out thermal and zero-point expansion.", "The magnetic order is undecided, since the lowest states are too close to rank with confidence. The spins lie 7.0 Å or more apart and hardly couple, so they would be paramagnetic at all but the lowest temperatures."]}, "run_times": {"this_property": ["Our DFT code, r²SCAN+rVV10 single point with density of states (69 atoms, 48 k-points, 360-point k-mesh for the density of states, spin-polarised): 12 min on 16 vCPUs (Intel Xeon)."]}}